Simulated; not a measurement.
{"formula": "K2GeSe3", "space_group": "P-1", "property": "point defect", "of": {"defect": "Er on K's site", "site": ["K", "2i", 0.1004, 0.2023, 0.1176]}, "method": {"name": "r²SCAN+rVV10 supercell at one k-point, searched from several starting structures in PBEsol, corrected for its size, and set against HSE06's band edges, with the 4f electrons of Er held in the core, as many as Er³⁺ has", "program": "VASP 6.6.1, with our DFT code for the band edges and the permittivity, and pydefect 0.10.1 for the correction", "known_error": "This sort of defect wasn't checked systematically, but donors' levels deeper than 0.1 eV were 0.4 eV from measured ones on average, and anion vacancies' 0.6 eV; any level at which the 4f shell of Er gains or loses an electron is missing, and so is any charge that needs one; formation energies were 0.5 eV off for Schottky and Frenkel pairs, nearly all in halides, and a like calculation of neutral oxygen vacancies was 0.8 eV off."}, "notes": ["Charges from +2 to −2 were calculated, in a supercell of 48 atoms whose images lie 11.6 Å apart. There, at one mean-value k-point, away from Γ, VASP relaxed 19 defect structures with PBEsol, and then, with r²SCAN+rVV10, the best at each charge that the defect held. A relaxation stops, often at its first step in the second functional, once it is predicted to gain under 4 meV more in the first or 8 meV in the second, and that gain is counted. One that runs out of steps may have up to 50 meV left. The size correction (after Kumagai and Oba) uses a static permittivity of 6.7 to 8.1 by axis. Of two sites it is on the one that is lowest at a charge of +2, by 0.27 eV in PBEsol. Its other charges were started only there, and on another site its levels may differ.", "Only the nearest neighbours are listed, so longer bonds may be left out.", "The remaining notes are on the crystal's structure and ground state.", "The gap in r²SCAN+rVV10 is typically 20 to 30% too narrow, by our tests."], "caution": "Some of these results are doubtful; see the notes after them.", "structure": {"cell": {"a": 6.811, "b": 7.371, "c": 8.497, "alpha": 74.47, "beta": 72.64, "gamma": 66.77}, "sites": [["K", "2i", 0.1004, 0.2023, 0.1176], ["K", "2i", 0.3563, 0.5368, 0.3146], ["Ge", "2i", 0.3594, 0.0596, 0.6872], ["Se", "2i", 0.1564, 0.3874, 0.716], ["Se", "2i", 0.2761, 0.9552, 0.4705], ["Se", "2i", 0.3708, 0.8132, 0.921]], "relaxed_in": "r²SCAN+rVV10", "starting_structure": "a calculated one from the Materials Project"}, "values": {"stable_charges": null, "transition_levels": null, "formation_energy_with_fermi_level_at_valence_band_top_eV": null, "formation_energy_with_fermi_level_in_mid_gap_eV": null}, "ground_state": {"method": "r²SCAN+rVV10", "program": "our DFT code", "energy_above_hull_meV_per_atom": 0, "magnetic_order": "none"}, "notes_on_the_results": {"notes": ["The band edges are HSE06's, by our DFT code, 2.7 eV apart. Aligned by the mean electrostatic potential, HSE06's valence-band top lies 0.32 eV below r²SCAN+rVV10's, and its conduction-band bottom 0.32 eV above r²SCAN+rVV10's, whose gap is 2.03 eV with the supercell's settings. Unless it is said below, a deep level stays put while those edges move, so its depth changes by that edge's shift.", "The defect's levels aren't settled, since at a charge of −2 the whole cell rearranged. Started from the same rearrangement, the perfect supercell gains nothing that matters in PBEsol, so the rearrangement is the defect's own, and reaches too far for this cell.", "The study goes on without counting those runs of the defect, so none of the numbers below is settled. That leaves no calculated state at a charge of −2, though one there may be stable. It may lie far lower, so any formation energy below may be far too high, and any charge beyond those that were calculated is a guess. As the Fermi level rises through the gap, the defect's charge goes from +2 to +1, then 0, then −1. (+2/+1) lies 1.08 eV above the valence-band top and 1.59 eV below the conduction-band bottom: its electron traps itself on and around one Ge (one with 4 Se neighbours). That comes from the closed shell's own orbital, counted from the band edge, which avoids the self-interaction that spreads such a carrier. This level moves with that edge, so HSE06's shift is no part of its depth. In our tests an electron that spreads this far over its neighbours came out up to 1 eV deeper than in HSE06, where that charge often wasn't stable. (+1/0) isn't settled: it comes out 1.89 eV above the valence-band top and 0.78 eV below the conduction-band bottom, but would move towards the trapped electron's level by as much as that one is too deep. The crossing (+2/0) doesn't depend on that, and lies 1.48 eV above the valence-band top. (0/−1) lies 1.95 eV above the valence-band top and 0.72 eV below the conduction-band bottom.", "At a charge of +2, it has 6 Se at 2.84 to 3.00 Å and 1 Ge at 3.51 Å, where K had 7 Se at 3.28 to 3.87 Å and 1 Ge at 3.79 Å (of which 1 Se is now 4.24 Å away), and one Se atom has moved 0.7 Å towards the defect's site. At a charge of 0, it has 6 Se at 2.70 to 3.25 Å and 1 Ge at 3.46 Å, where K had 7 Se at 3.28 to 3.87 Å and 1 Ge at 3.79 Å (of which 1 Se is now 4.28 Å away), and lies 0.4 Å off the site, and 3 Se atoms have moved 0.6 to 0.8 Å towards the defect's site. At a charge of −1, with one unpaired electron and 63% of the atoms' spin on one Ge and two Se, it has 5 Se at 2.67 to 2.91 Å and 1 Ge at 3.38 Å, where K had 7 Se at 3.28 to 3.87 Å and 1 Ge at 3.79 Å (of which 2 Se are now 3.81 to 4.43 Å away), and lies 0.7 Å off the site, and 3 Se atoms have moved 0.7 to 0.9 Å off their sites. At a charge of +1 the defect has the trapped electron. 29% of its orbital is on one Ge, with 53% in all on four Se nearby. The Ge's 4 bonds to Se, of 2.28 to 2.59 Å, lengthen by between 0.06 and 0.45 Å.", "Formation energy, not settled: 1.48 eV with the Fermi level in mid-gap (−0.93 eV at the valence-band top and 1.32 eV at the conduction-band bottom), under the conditions of growth that favour the defect most, with chemical potentials, counted from the elements at 0 K, of −4.99 eV for Er and −2.20 eV for K, in equilibrium with solid K₄Ge₃Se₈ (structure by analogy), solid KErSe₂ (structure by analogy) and solid K₄Ge₂Se₅ (structure by analogy). Where the energy is below zero, the defect would form until it had moved the Fermi level.", "At a charge of +1 the defect can capture a hole from the valence-band top, which frees 1.08 eV. Its luminescence isn't settled, since its levels aren't, so these numbers are only for information. The atoms then move, by 7.5 amu^½ Å in mass-weighted distance, and give 0.74 eV to phonons, so the emission peaks at 0.33 eV. Of that relaxation, 0.18 eV is the correction for the cell's size, mostly for the ions' polarisation beyond it. The motion and its forces are only those within the cell. By the forces that set off that motion, the phonons' mean energy is 18 meV, and so the Huang–Rhys factor is 41. That makes the band 0.27 eV wide at half its height in the cold, and 0.47 eV at 300 K. The two states' parabolas cross 0.04 eV up, which is the classical barrier to capture without light. Any error in HSE06's gap passes into these energies.", "At a charge of −2 at least one starting structure didn't settle, or rearranged the whole cell, and is left out. The 4f electrons of Er are held in the core, so any band edge, level or trapping that they would bring is left out.", "These further numbers aren't settled. A state at a charge of −2 isn't counted, since the whole cell rearranged. If it is counted, then by r²SCAN+rVV10's own states, at +2, +1, 0, −1 and −2, without the trapped one, (0/−2) lies 0.72 eV below the conduction-band bottom."]}, "run_times": {"this_property": ["Our DFT code, r²SCAN single point, 2 runs (12 atoms): 11 s (36 k-points) and 33 s (120 k-points) on 4 vCPUs (Intel Xeon 6975P-C).", "Our DFT code, r²SCAN single point with band energies, 2 runs (12 atoms): 13 s (60 k-points, bands at 4 k-points) and 25 s (36 k-points, bands at 106 k-points) on 4 vCPUs.", "Our DFT code, r²SCAN single point with band energies, 2 runs (12 atoms, 36 k-points): 9 s (bands at 45 k-points) and 24 s (bands at 53 k-points) on 16 vCPUs (AMD EPYC).", "Our DFT code, HSE06 single point with band energies (12 atoms, 36 k-points, bands at 3 k-points): 1.9 min on 32 vCPUs (AMD EPYC).", "Our DFT code, r²SCAN DFPT Γ-point phonons, permittivity and Born charges with their ground state (12 atoms, 48 k-points, further k-points of its own for the field's response): 46 s on 16 vCPUs (AMD EPYC).", "pydefect, finite-size charge corrections, 26 runs: 2 to 4 s each on 4 vCPUs (AMD EPYC), summing to 57 s.", "Its runs, timed or not, include those on the perfect crystal, and any on an element, but not those behind its hull of competing phases."]}}